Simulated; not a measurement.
{"formula": "La2MgIrO6", "space_group": "R-3", "property": "magnetic ground state among collinear orders", "method": {"name": "r²SCAN", "program": "The DFT code, and the DFT code for spin–orbit coupling, in r²SCAN's locally collinear form", "known_error": "On oxides and halides that come out as metals without a U in our tests, it told rightly whether a magnet has a net moment or is an antiferromagnet in 25 of 44, and gave moments to 32 of 38 that have no magnetic order. Its competing phases and elements may have used one too. Put on one zero, their energies agreed within 0.13 meV per atom in nine of ten, but about one magnetic run in fifty ended in another state."}, "notes": ["The moments are spins alone, and a site's is that within a sphere whose radius is about 0.4 of its atom's shortest bond. That holds only a third to three quarters of a 4d or 5d ion's spin.", "The values with spin–orbit coupling rest on a further run, with no atom moved and the spins started along c. All the others leave it out.", "The ground state's two gaps alone don't show whether spin–orbit coupling has inverted the bands.", "Without a U, r²SCAN can turn an insulating oxide or halide with moments into a metal.", "The magnetic orders were compared without spin–orbit coupling, which is strong on Ir, and can change which is lowest.", "r²SCAN can give a metal moments that are too large, or that the real one lacks, and can choose the wrong order."], "caution": "Some of these results are doubtful; see the notes after them.", "values": {"magnetic_order": "ferromagnetic", "kind_of_order_is_decided_in_this_method": false, "net_moment_μB_per_formula_unit": 1.0, "magnetisation_T": 0.095, "site_moments_μB": {"Ir": 0.46, "O": [0.07, 0.02]}, "spin_polarisation_at_fermi_level_percent": -100, "whole_band_gap_of_the_insulating_spin_eV": 2.95, "with_spin_orbit": {"sizes_of_spin_moments_μB": {"Ir": 0.06}, "net_spin_moment_μB_per_formula_unit": 0.13}, "without_it_on_the_same_k_points": {"sizes_of_spin_moments_μB": {"Ir": 0.47}, "net_spin_moment_μB_per_formula_unit": 1.0}, "list_of_orders": [{"order": "parallel spins", "energy_meV_per_magnetic_atom": 0}, {"order": "spins opposed in 2/3 of the Ir–Ir pairs at 5.51 Å and none at 5.62 Å", "energy_meV_per_magnetic_atom": 1.5}, {"order": "spins opposed in 1/3 of the Ir–Ir pairs at 5.51 Å and none at 5.62 Å", "energy_meV_per_magnetic_atom": 1.6}, {"order": "spins opposed in 2/3 of the Ir–Ir pairs at 5.51 Å and all at 5.62 Å", "energy_meV_per_magnetic_atom": 4.3}]}, "measured": ["Measured on La2MgIrO6 (P21/c): ordered moment 0.6 μB (for Ir, new refinement of earlier neutron powder data)."], "structure": {"cell": {"a": 5.669, "c": 13.288}, "sites": [["La", "6c", 0, 0, 0.2511], ["Mg", "3a", 0, 0, 0], ["Ir", "3b", 0, 0, 0.5], ["O", "18f", 0.0019, 0.4247, 0.2489]], "relaxed_in": "r²SCAN", "starting_structure": "a calculated one from the Alexandria database"}, "ground_state": {"method": "r²SCAN", "program": "The DFT code, and the DFT code for spin–orbit coupling, in r²SCAN's locally collinear form", "energy_above_hull_meV_per_atom": 7}, "notes_on_the_results": {"notes": ["By their coarse meshes of k-points, the list's energies can be several meV off.", "The runs in the list of orders may have filled the orbitals otherwise than the ground state, in which case their energies don't measure only the coupling of its spins.", "The polarisation is averaged over about 0.1 eV, and is negative since it favours the minority spin.", "The crystal lies 7 meV per atom above another structure of this formula, one from the Materials Project in space group P2_1/c.", "The magnetic order is undecided, since the lowest states are too close to rank with confidence. One of them has opposed spins and no net moment, and the values are for another.", "This is the lowest state found from 13 collinear starts. The list's distances and energies, per Ir, are from rougher runs with fewer k-points, on one structure close to the final one. With the two compared states relaxed and with the full k-points, the best other state (spins opposed in 1/3 of the pairs at 5.51 Å and none at 5.62 Å) lies 0.5 meV per Ir higher.", "Parallel spins gain 21 meV per Ir on leaving the crystal's symmetry, under which the electrons share a degenerate level's orbitals equally. That comes from filling some of those orbitals rather than others, together with the distortion, and mostly from the filling if the atoms hardly move.", "A distortion to a lower symmetry strains the crystal by up to 1.0% and shifts atoms by up to 0.05 Å, which is averaged out in the structure that is given. Before that averaging, Ir has 6 O (4 at 1.99 and 2 at 2.04 Å).", "It is a half-metal, with its gap in the majority spin.", "The run with the coupling has a gap of 0.18 eV, and the ground state has none without it, where one under 0.05 eV counts as none. The spins' common axis was held where it started, and another may be lower in energy.", "With spin–orbit coupling, Ir's spin density can point many ways within each atom, and r²SCAN has no unique form for that. The run with it takes the locally collinear form, which follows the spin's direction at each point. The gap and Ir's spin can depend strongly on that choice, and on the code. The projected form, which is the DFT code's default and takes only the spin along one axis, tends to give narrower gaps, and the multicollinear form wider ones. None is known to be the most accurate.", "The integral of the spin density's size, whatever its direction, is 1.03 μB per formula unit with the coupling and 1.07 without it."]}}